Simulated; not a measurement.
{"formula": "HfZrNiSi2", "space_group": "C2/m", "property": "relaxed structure and formation energy", "method": {"name": "r²SCAN", "program": "dft", "known_error": "On alloys and other crystals with few anions or none in our tests, it missed measured formation enthalpies by 0.05 eV per atom and volumes by 1.5% on average. Its competing phases and elements may have used any of our builds. Put on one zero, their energies agreed within 0.13 meV per atom in nine of ten, but about one magnetic run in fifty ended in another state."}, "notes": ["A learned potential took the relaxation's first steps, and DFT finished it. No distortion of lower symmetry was looked for, except any that an order of spins or orbitals brings, so the crystal may be unstable against one.", "The values with spin–orbit coupling rest on a further run, with no atom moved. All the others leave it out.", "The hull is built from a list of measured and predicted phases of these elements, in the same method. Most of those were relaxed by a learned potential and then loosely by DFT, which in a few left the potential's cell as it was.", "In our tests the cohesive energies of 22 transition metals missed by 0.4 eV per atom on average, and a compound carries its elements' errors in proportion.", "The states at the Fermi level are averaged over about 0.1 eV.", "A label such as Si1 counts that element's sites, in the structure's order.", "Our list of phases has no other structure of this formula, so none was compared."], "structure": {"cell": {"a": 9.775, "b": 3.865, "c": 9.424, "beta": 117.89}, "sites": [["Hf", "4i", 0.0015, 0, 0.1746], ["Zr", "4i", 0.1901, 0, 0.6029], ["Ni", "4i", 0.2797, 0, 0.1416], ["Si", "4i", 0.3564, 0, 0.9348], ["Si", "4i", 0.4838, 0, 0.6201]], "relaxed_in": "r²SCAN", "before_relaxation": {"source": "a calculated one from the Open Quantum Materials Database", "space_group": "C2/m", "cell": {"a": 9.797, "b": 3.878, "c": 9.447, "beta": 117.81}, "sites": [["Hf", "4i", 0.0019, 0, 0.1751], ["Zr", "4i", 0.19, 0, 0.603], ["Ni", "4i", 0.2803, 0, 0.1427], ["Si", "4i", 0.357, 0, 0.935], ["Si", "4i", 0.4822, 0, 0.619]]}}, "values": {"formation_energy_eV_per_atom": -0.933, "energy_above_hull_meV_per_atom": 6, "cohesive_energy_eV_per_atom": 6.14, "band_gap_eV": 0.0, "states_at_fermi_level_per_eV_per_atom": 0.6, "unenhanced_sommerfeld_coefficient_mJ_per_K2_per_mol_of_atoms": 1.4, "density_g_per_cm3": 8.12, "volume_Å3_per_atom": 15.74, "magnetic_order": "none", "formation_energy_with_spin_orbit_eV_per_atom": -0.933, "band_gap_with_spin_orbit_eV": 0.0, "states_at_fermi_level_with_spin_orbit_per_eV_per_atom": 0.6, "dimensions_of_bonding": 3, "is_polar": false, "nearest_neighbours_Å": {"Ni–Si": 2.26, "Hf–Si": 2.69, "Zr–Si": 2.77}, "neighbours": {"Hf": "7 Si at 2.69 to 3.15 Å, 4 Ni (2 at 2.81, 1 at 2.88 and 1 at 2.96 Å), 1 Hf at 3.28 Å and 4 Zr (2 at 3.36, 1 at 3.40 and 1 at 3.57 Å)", "Zr": "6 Si (3 at 2.77, 1 at 2.80 and 2 at 2.85 Å), 2 Ni at 2.99 Å, 3 Zr (1 at 3.29 and 2 at 3.31 Å) and 4 Hf (2 at 3.36, 1 at 3.40 and 1 at 3.57 Å)", "Ni": "4 Si (2 at 2.26, 1 at 2.35 and 1 at 2.39 Å), 4 Hf (2 at 2.81, 1 at 2.88 and 1 at 2.96 Å) and 2 Zr at 2.99 Å", "Si1": "3 Ni (2 at 2.26 and 1 at 2.39 Å), 1 Si at 2.48 Å, 1 Zr at 2.77 Å and 5 Hf (2 at 2.80, 2 at 2.84 and 1 at 3.15 Å)", "Si2": "1 Ni at 2.35 Å, 1 Si at 2.43 Å, 2 Hf at 2.69 Å and 5 Zr (2 at 2.77, 1 at 2.80 and 2 at 2.85 Å)"}, "shortest_distances_of_other_pairs_Å": {"Ni–Ni": 3.12}, "lowest_mixture_of_other_formulas": [{"formula": "HfNiSi", "space_group": "Pnma", "share_of_atoms": 0.6, "formation_energy_eV_per_atom": -0.912, "structure_is_from": "the Materials Project"}, {"formula": "ZrSi", "space_group": "Cmcm", "share_of_atoms": 0.4, "formation_energy_eV_per_atom": -0.98, "structure_is_from": "the Materials Project"}], "energy_above_that_mixture_meV_per_atom": 6}, "notes_on_the_results": {"notes": ["The formation energy is relative to hcp Hf, ω-Zr (lower in r²SCAN than its usual form), ferromagnetic fcc Ni and diamond Si.", "No lower state came from starting with parallel or opposed spins."]}, "run_times": {"relaxation_and_ground_state": ["The learned potential PET-OMat, first guess at the structure, which DFT may not use (10 atoms): 13 s on 4 vCPUs (Intel Xeon).", "r²SCAN single point, 4 runs (10 atoms): from 11 s to 16 s (both of those: 240 k-points, light settings) on 4 vCPUs (AMD EPYC), summing to 56 s.", "r²SCAN single point, 9 runs: from 11 s (10 atoms, 240 k-points, spin-polarised, light settings) to 26 s (20 atoms, 120 k-points, spin-polarised, light settings) on 16 vCPUs (AMD EPYC), summing to 2.4 min.", "r²SCAN relaxation (10 atoms, 288 k-points, 7 steps): 17 s on 16 vCPUs (AMD EPYC).", "r²SCAN single point with band energies (10 atoms, 300 k-points, bands at 432 k-points): 20 s on 16 vCPUs (AMD EPYC).", "r²SCAN single point with density of states (10 atoms, 144 k-points, 1,152-point k-mesh for the density of states): 12 s on 16 vCPUs (AMD EPYC).", "r²SCAN+SOC single point with density of states (10 atoms, 144 k-points, 1,152-point k-mesh for the density of states): 48 s on 16 vCPUs (AMD EPYC).", "Together these used 69 vCPU-minutes."]}}